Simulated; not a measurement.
{"formula": "Zr4Fe", "space_group": "I4/m", "property": "orbital make-up of the electronic states", "method": {"name": "r²SCAN, with Löwdin's projections of the states", "program": "our DFT code", "known_error": "In our tests on 61 crystals, our DFT code and VASP agreed within 0.05 eV on a centre and 1 point on a share nine times in ten, but another choice of orbitals often changes a share by 10 to 60% of itself, and typically moves a centre by 0.1 eV, or by 0.3 for an early metal's d and 0.7 for a metal's p."}, "notes": ["Our DFT code projects the states on free atoms' orbitals, made orthogonal by Löwdin's method, and our own script averages over energy, so counts and shares are approximate.", "A shell's centre is the mean energy of the middle 80% of its filled states, over all its element's atoms, and its marks are the means around their 10% and 90% points. Its count includes its share of the bonds, so a formally empty shell has one too.", "Energies are from the Fermi level, and states are counted down to −12 eV, or −17 for Zr 4d. A shell may have gaps between its marks, so its centre is a mean and needn't be a level. Weight in a distant band can pull a mark far out, and the centre too.", "Densities of states are of both spins, and are converged to about 5%, except beside narrow peaks and in dips. Those at the Fermi level are averaged over about 0.1 eV, so beside a steep edge they take in its tail.", "The rest of the states lies in shells that aren't named, such as most elements' outer s, or in no orbital, as between the atoms. Most metals' empty p shells aren't projected on, so their neighbours' counts and shares take in part of that weight.", "The remaining notes are on the crystal's structure and ground state.", "r²SCAN puts the magnetic metals Cr, Fe and Co too low in energy beside many of their compounds, so one that has been made can seem unstable, most of all where that element is among its competing phases.", "r²SCAN can give a metal moments that are too large, or that the real one lacks, and can choose the wrong order."], "values": {"filled_shells": {"Zr 4d": {"electrons_per_atom": 3.1, "centre_eV": -1.58, "lower_mark_eV": -3.1, "upper_mark_eV": -0.3}, "Fe 3d": {"electrons_per_atom": 6.9, "centre_eV": -1.78, "lower_mark_eV": -3.0, "upper_mark_eV": -0.7}}, "states_at_the_fermi_level_per_eV_per_atom": 1.13, "mean_states_per_eV_per_atom_in_ranges_from_the_fermi_level": {"−1.5 to 0 eV": 1.28, "−0.3 to 0 eV": 1.07, "0 to 0.3 eV": 1.04, "0 to 1.5 eV": 1.02}, "shares_at_the_fermi_level_percent": {"Zr 4d": 75, "Fe 3d": 11, "the rest": 13}, "states_at_the_fermi_level_per_eV_per_atom_of_its_element": {"Zr 4d": 1.07, "Fe 3d": 0.65}}, "structure": {"cell": {"a": 7.883, "c": 3.303}, "sites": [["Zr", "8h", 0.2292, 0.4178, 0], ["Fe", "2a", 0, 0, 0]], "relaxed_in": "r²SCAN", "starting_structure": "a calculated one from the Alexandria database"}, "ground_state": {"method": "r²SCAN", "program": "our DFT code", "energy_above_hull_meV_per_atom": 85, "magnetic_order": "antiferromagnetic"}, "notes_on_the_results": {"notes": ["Within 1.5 eV of the Fermi level the density of states, per eV and atom and averaged over about 0.1 eV, is highest (1.78) at −0.95 eV. Within 1.5 eV of the Fermi level it is lowest (0.88) at +1.10 eV."]}, "run_times": {"this_property": ["Our DFT code, r²SCAN single point with density of states (10 atoms, 275 k-points, 1,620-point k-mesh for the density of states, spin-polarised): 49 s on 16 vCPUs (AMD EPYC)."]}}